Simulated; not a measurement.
{"formula": "MnTaWO6", "space_group": "P4_2nm", "property": "band gap and magnetic moments under pressure", "method": {"name": "r²SCAN+U (U = 1.7 eV on Mn and 3 eV on W), from cells of slightly less and more volume with the shape and atoms relaxed, at 0 K", "program": "dft", "known_error": "In our tests of r²SCAN on nine mostly stiff crystals without moments, the gap's dE/d ln V was on average 1.0 eV from the measured one and its dE/dP 7 meV per GPa, though a soft crystal's error per GPa can be many times that, and those tests say nothing of a magnet's slopes."}, "notes": ["The slopes leave out spin–orbit coupling, which can change them.", "The remaining notes are on the crystal's structure and ground state.", "The gap in r²SCAN+U may be too narrow, but a U on Mo or W can also open a gap in a crystal that is really a metal.", "The magnetic orders were compared without spin–orbit coupling, which is strong on W, and can change which is lowest.", "r²SCAN+U can choose the wrong magnetic order, or give one to a crystal that really has none."], "caution": "Some of these results are doubtful; see the notes after them.", "structure": {"cell": {"a": 4.717, "c": 9.438}, "sites": [["Mn", "2a", 0, 0, 0], ["Ta", "2a", 0, 0, 0.3395], ["W", "2a", 0, 0, 0.6681], ["O", "4c", 0.1873, 0.1873, 0.5009], ["O", "4c", 0.2081, 0.2081, 0.8233], ["O", "4c", 0.2141, 0.2141, 0.1831]], "relaxed_in": "r²SCAN+U (U = 1.7 eV on Mn and 3 eV on W)", "starting_structure": "a calculated one from the Alexandria database"}, "values": {"gap_slope_with_pressure_meV_per_GPa": null, "gap_slope_with_log_volume_eV": null, "least_direct_gap_slope_with_log_volume_eV": null, "log_moment_slope_with_log_volume": 0.17, "hydrostatic_bulk_modulus_GPa": 196}, "ground_state": {"method": "r²SCAN+U", "program": "dft", "energy_above_hull_meV_per_atom": 28, "band_gap_eV": 1.72, "band_gap_with_spin_orbit_eV": 1.62, "magnetic_order": "antiferromagnetic"}, "notes_on_the_results": {"notes": ["With 2% less and more volume (steps of 0.02 in ln V), and the shape and atoms relaxed, in the same magnetic order, the pressure changes by +4.09 and −3.74 GPa, which is a bulk modulus of 196 GPa. Each 1% of volume changes a by 0.37% and c by 0.25%.", "The r²SCAN+U gap changes by −118 meV when squeezed and by +85 meV when stretched. Those make no single slope. The squeezed side alone gives a dE/d ln V of 5.91 eV and the stretched side 4.26, and neither counts as a result.", "The least direct gap changes by −111 meV when squeezed and by +47 meV when stretched. Those make no single slope. The squeezed side alone gives a dE/d ln V of 5.56 eV and the stretched side 2.35, and neither counts as a result.", "The integral of the spin density's size, which is 0.65 μB per atom, changes by −0.35% when squeezed and by +0.33% when stretched, so d ln m/d ln V is 0.17.", "The remaining notes are on the crystal's structure and ground state.", "The ground state's band edges weren't searched for again with spin–orbit coupling, so its gap with that may be too wide."]}, "run_times": {"this_property": ["r²SCAN+U relaxation in a fixed cell, 5 runs (36 atoms, 100 k-points, spin-polarised): from 33 s (2 steps) to 77 s (6 steps) on 16 vCPUs (AMD EPYC), summing to 4.9 min.", "r²SCAN+U single point with band energies, 3 runs (36 atoms, 100 k-points, bands at 34 k-points, spin-polarised): 46 to 52 s each on 16 vCPUs (AMD EPYC), summing to 2.4 min.", "Together these used 1.9 vCPU-hours."]}}